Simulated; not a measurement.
{"formula": "C8H14O10S2", "space_group": "P2_1", "property": "Bader charges", "method": {"name": "r²SCAN+rVV10, with Bader's analysis of the density", "program": "our DFT code", "known_error": "In our tests on over 100 crystals, our DFT code's and VASP's mean charges of an element differed by 0.01 e in the median, and by about 0.3 e at most, in perchlorates, where our DFT code's match a calculation with all the electrons."}, "notes": ["Sites are numbered by element in the order of the structure's list, and are given only where an element's atoms differ by 0.05 e or more.", "A Bader charge is not an oxidation state: in a salt it's usually smaller, and in an alloy it also counts how the atoms share the space.", "Our own script averages the atoms' charges, and gives any maximum of the density on a bond between two like atoms of a non-metal or metalloid to those atoms.", "The remaining notes are on the crystal's structure and ground state.", "In a crystal of molecules, the gap in r²SCAN+rVV10 was typically 35 to 45% narrower than by G₀W₀ in our tests."], "structure": {"cell": {"a": 5.62, "b": 8.794, "c": 12.847, "beta": 101.64}, "sites": [["C", "2a", 0.029, 0, 0.1223], ["C", "2a", 0.0368, 0.35, 0.9342], ["C", "2a", 0.0619, 0.1415, 0.2781], ["C", "2a", 0.1204, 0.5399, 0.7947], ["C", "2a", 0.2277, 0.8131, 0.5114], ["C", "2a", 0.2993, 0.06, 0.2764], ["C", "2a", 0.2943, 0.3555, 0.9982], ["C", "2a", 0.4365, 0.6241, 0.248], ["H", "2a", 0.0202, 0.093, 0.0654], ["H", "2a", 0.0313, 0.2596, 0.8756], ["H", "2a", 0.068, 0.2555, 0.2442], ["H", "2a", 0.1427, 0.8948, 0.9532], ["H", "2a", 0.2467, 0.7102, 0.4667], ["H", "2a", 0.2667, 0.4336, 0.6917], ["H", "2a", 0.2246, 0.9143, 0.4624], ["H", "2a", 0.2875, 0.6002, 0.8294], ["H", "2a", 0.2702, 0.5873, 0.2719], ["H", "2a", 0.3698, 0.8195, 0.5825], ["H", "2a", 0.3416, 0.2474, 0.0389], ["H", "2a", 0.4264, 0.3821, 0.9491], ["H", "2a", 0.4121, 0.728, 0.201], ["H", "2a", 0.4161, 0.1384, 0.683], ["O", "2a", 0.016, 0.1485, 0.3823], ["O", "2a", 0.0765, 0.4282, 0.3781], ["O", "2a", 0.1313, 0.8113, 0.0019], ["O", "2a", 0.1632, 0.4062, 0.7414], ["O", "2a", 0.2445, 0.2785, 0.5391], ["O", "2a", 0.264, 0.0301, 0.8704], ["O", "2a", 0.2805, 0.9898, 0.1823], ["O", "2a", 0.2971, 0.4754, 0.0773], ["O", "2a", 0.4506, 0.8365, 0.7743], ["O", "2a", 0.4778, 0.0521, 0.346], ["S", "2a", 0.0524, 0.3052, 0.4491], ["S", "2a", 0.4718, 0.9805, 0.8287]], "relaxed_in": "r²SCAN+rVV10", "starting_structure": "a measured one from the Crystallography Open Database"}, "values": {"mean_charges_e": {"C": 0.46, "H": 0.18, "O": -1.27, "S": 3.2}, "charges_of_unlike_sites_e": {"C1": 0.37, "C2": 0.58, "C3": 0.48, "C4": 0.58, "C5": -0.18, "C6": 1.67, "C7": 0.38, "C8": -0.21, "H1": 0.1, "H2": 0.1, "H3": 0.12, "H4": 0.62, "H5": 0.12, "H6": 0.63, "H7": 0.12, "H8": 0.08, "H9": 0.13, "H10": 0.13, "H11": 0.07, "H12": 0.1, "H13": 0.13, "H14": 0.15, "O1": -1.23, "O2": -1.38, "O3": -1.17, "O4": -1.17, "O5": -1.37, "O6": -1.39, "O7": -1.12, "O8": -1.23, "O9": -1.38, "O10": -1.22}, "mean_basin_volumes_Å3": {"C": 7.4, "H": 5.3, "O": 16.2, "S": 5.6}}, "ground_state": {"method": "r²SCAN+rVV10", "program": "our DFT code", "energy_above_hull_meV_per_atom": 222, "magnetic_order": "none"}, "run_times": {"this_property": ["Our DFT code, r²SCAN+rVV10 single point with Bader charges (68 atoms, 72 k-points): 81 s on 16 vCPUs (Intel Xeon)."]}}